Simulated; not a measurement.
{"material": "amorphous Ga₅₀Ge₃₀W₂₀ oxide", "nominal_atomic_percent": {"Ga": 16.95, "Ge": 10.17, "O": 66.1, "W": 6.78}, "how_its_cells_were_made": "The learned potential PET-MAD-S 1.6 cooled 6 melts of about 100 atoms (starting temperature 3300 to 3900 K) at 73 to 86 K/ps, with its pressure corrected to DFT's, to 45% of their starting temperature, and then to 300 K in a few ps. VASP, in r²SCAN+rVV10 without spin, then relaxed each glass's atoms and volume at 0 K. Springs kept the hot anions from pairing. So fast a quench leaves more disorder than a real glass has, and the composition may really crystallise or unmix.", "cell": "Number 2 of 6. One cell's values scatter about the glass's.", "atoms_in_the_cell": {"Ga": 18, "Ge": 10, "O": 68, "W": 7}, "structure": {"method": "A learned potential's quench, last relaxed in r²SCAN+rVV10 by our DFT code.", "cubic_cell_side_angstrom": 11.316, "positions_angstrom": {"Ga": [[6.94, 5.06, 0.18], [4.11, 8.82, 8.68], [8.38, 2.74, 7.59], [7.85, 2.67, 1.81], [8.23, 4.96, 3.49], [0.22, 0.26, 1.88], [8.65, 10.74, 2.46], [0.86, 1.02, 10.22], [4.2, 0.86, 9.08], [9.21, 8.34, 5.98], [2.6, 3.25, 9.09], [2.21, 6.28, 7.61], [3.15, 7.51, 2.22], [7.08, 5.65, 6.54], [9.54, 6.67, 10.95], [6.45, 8.84, 6.0], [7.55, 0.27, 5.87], [1.45, 0.66, 5.13]], "Ge": [[6.73, 10.5, 8.98], [5.81, 3.9, 8.89], [10.78, 7.25, 8.16], [10.82, 4.31, 9.25], [4.54, 11.0, 6.13], [3.05, 10.73, 3.12], [4.03, 5.84, 4.99], [1.92, 3.89, 5.9], [10.18, 4.85, 6.07], [6.89, 7.35, 9.37]], "O": [[2.93, 6.99, 0.47], [10.9, 0.7, 5.12], [4.98, 10.42, 9.36], [7.58, 10.98, 10.41], [1.23, 10.4, 6.15], [3.1, 7.16, 9.01], [9.96, 6.6, 6.73], [8.03, 9.81, 5.9], [1.39, 0.52, 0.56], [1.71, 2.2, 6.0], [10.52, 1.7, 2.68], [7.54, 7.4, 5.97], [6.85, 3.73, 7.46], [7.65, 6.78, 10.91], [7.18, 6.54, 3.24], [7.56, 9.24, 2.47], [0.41, 5.72, 8.66], [1.06, 7.83, 7.63], [0.3, 11.21, 8.73], [1.57, 0.38, 3.26], [7.88, 4.63, 1.64], [8.43, 0.44, 4.02], [10.1, 7.78, 9.65], [3.77, 0.63, 7.29], [2.51, 1.46, 9.52], [4.94, 5.39, 8.94], [5.12, 8.14, 1.58], [4.9, 9.33, 6.9], [10.36, 10.23, 2.16], [5.01, 1.18, 10.85], [9.85, 3.98, 7.7], [10.36, 0.43, 10.87], [10.08, 5.63, 3.39], [7.44, 6.11, 8.32], [5.97, 2.68, 1.8], [7.32, 8.88, 8.59], [10.1, 8.23, 4.3], [2.47, 4.35, 7.56], [0.63, 5.15, 5.92], [5.6, 5.38, 5.53], [7.98, 0.75, 1.33], [3.27, 2.75, 1.13], [2.47, 9.72, 8.52], [5.88, 0.09, 5.15], [5.17, 5.57, 0.28], [3.08, 4.36, 4.71], [9.87, 4.92, 10.55], [8.96, 2.68, 0.29], [6.82, 3.69, 10.29], [4.5, 2.75, 8.77], [2.78, 4.67, 10.3], [2.62, 9.22, 2.52], [5.24, 7.76, 9.87], [8.48, 4.96, 5.44], [10.45, 3.35, 5.07], [4.21, 6.62, 3.42], [3.17, 6.81, 6.15], [1.14, 7.06, 2.83], [8.33, 3.07, 3.54], [9.99, 7.38, 1.28], [5.55, 8.78, 4.35], [10.37, 9.05, 7.37], [8.58, 1.78, 6.08], [4.33, 0.23, 2.26], [6.84, 0.33, 7.7], [0.56, 2.96, 9.54], [3.28, 10.98, 4.86], [8.74, 1.81, 9.1]], "W": [[4.61, 1.71, 1.17], [3.85, 6.1, 10.47], [8.76, 1.11, 10.77], [9.76, 1.82, 4.32], [0.84, 9.83, 7.74], [6.28, 8.05, 2.89], [10.71, 7.22, 2.93]]}}, "density": {"method": "The volume that VASP's r²SCAN+rVV10 gave after the learned potential's quench.", "known_error": "It was 4% from the measured density (root mean square) in 45 oxide glasses and dense films.", "g_per_cm3": 4.99}, "thermal_conductivity": {"method": "Calculated by the harmonic theory of Allen and Feldman, in r²SCAN+rVV10 without spin, by our plane-wave PAW DFT code. That relaxed the cell's atoms again at its volume, to 0.003 eV/Å, and found its force constants by perturbation theory, at 500 eV and Γ. They were interpolated to 4×4×4 wavevectors, with the long-ranged forces of the Born charges. A mode's diffusivity sums its couplings to the others by the heat flux, and we gave that sum's delta function a Gaussian's standard deviation of 1.1 meV, which is four spacings of the lower half of the modes. The modes have Bose–Einstein statistics, and the structure is frozen at every temperature. Anharmonicity, the long free paths of sound waves, any electrons' heat and a film's interfaces are left out.", "known_error": "It usually reads low, and it failed its check on films. For about 55 bulk oxide glasses at room temperature, it gave a median 0.8 of the measured value, and 0.65 to 1.1 for eight in ten. About a quarter of those were measured as diffusivities, which we multiplied by our own heat capacities. For 19 oxide and nitride films the median was 0.8 too, but that range was 0.5 to 1.6, and it predicted the changes between one laboratory's films no better than assuming none. In–Zn and In–Ga–Zn oxides read 0.45 to 0.75, and no oxide of Hf or Zr could be checked. Other temperatures are nearly unchecked, and the cold values can be much lower still, as Si₃N₄'s was at 100 K.", "at_300_k_w_per_m_k": 0.624, "along_x_y_and_z_at_300_k_w_per_m_k": [0.632, 0.633, 0.607], "by_temperature_w_per_m_k": {"100 K": 0.362, "150 K": 0.472, "200 K": 0.541, "250 K": 0.589, "300 K": 0.624, "400 K": 0.67, "500 K": 0.697, "600 K": 0.714}}, "dielectric_response": {"method": "Perturbation theory in r²SCAN+rVV10 by our DFT code, on a shifted 2×2×2 mesh, with the ions' part from the harmonic modes at Γ. One soft mode can dominate that part in a cell.", "known_error": "These weren't themselves checked against measurements. In 356 oxide cells both constants were a median 2% above those of a method in VASP, whose static constant erred by about 25% against measured oxides. That one was 1.6 to 1.8 times too high for five of nine films with much La or Zr, and only 0.4 to 0.6 of the four highest measured constants, those of Nb₂O₅, SrTa₂O₆, LaLuO₃ and a bismuth borate.", "electronic_dielectric_constant": 3.26, "static_dielectric_constant": 10.0, "mean_born_charges_e": {"Ga": 3.23, "Ge": 3.4, "O": -1.86, "W": 4.94}}, "run_times": ["r²SCAN+rVV10 relaxation, perturbation theory with a field and Allen–Feldman sums in our DFT code (103 atoms): 667 s on 16 vCPUs (AMD EPYC)."]}